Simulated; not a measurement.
{"formula": "Na2LaPuO6", "space_group": "P2_1/c", "property": "electric field gradients and quadrupole couplings", "method": {"name": "r²SCAN+U (U = 1 eV on Pu)", "program": "dft", "known_error": "In our tests on 74 crystals, none a known magnet or with a U, 83 quadrupole couplings lay typically 10% from the measured ones, but small ones can be far off, and in four salts with nearly degenerate d orbitals Fe's Mössbauer splittings were mostly 1.6 to 3 times too large."}, "notes": ["The gradients are for atoms at rest. Vzz is the tensor's principal value of largest size. A coupling is the size of eQVzz/h, for the isotope's tabulated quadrupole moment Q (Stone, IAEA, INDC(NDS)-0833, 2021). A site's number counts its element's sites in the structure's order.", "Spin–orbit coupling is left out, which can move the gradients at and beside Pu. In our tests it moved some heavy elements' by next to nothing, and Bi's in Bi₂Se₃ by over half.", "The gradients are those of the magnetic state, whose order, uneven filling of the orbitals or slight distortion can give a site a gradient or an asymmetry that the structure's symmetry forbids. Where it makes a site's atoms differ, the largest is given. An NQR line leaves out the hyperfine field of that order, which would split it.", "The remaining notes are on the crystal's structure and ground state.", "With spin–orbit coupling a gap in r²SCAN+U is usually too narrow, so it needn't be nearer the real one than the gap without.", "r²SCAN+U can choose the wrong magnetic order, or give one to a crystal that really has none."], "caution": "Some of these results are doubtful; see the notes after them.", "structure": {"cell": {"a": 5.765, "b": 5.999, "c": 10.139, "beta": 124.67}, "sites": [["Na", "4e", 0.2467, 0.0429, 0.7406], ["La", "2a", 0, 0, 0], ["Pu", "2d", 0.5, 0, 0.5], ["O", "4e", 0.1644, 0.0615, 0.2751], ["O", "4e", 0.2581, 0.6689, 0.0473], ["O", "4e", 0.4103, 0.2209, 0.0718]], "relaxed_in": "r²SCAN+U (U = 1 eV on Pu)", "starting_structure": "a calculated one from the Alexandria database"}, "values": {"sites": {"Na": {"Vzz_1e21_V_per_m2": -0.79, "asymmetry": 0.34, "Vzz_axis": "at 36° to its shortest bond (to O)", "isotope": "23Na", "quadrupole_coupling_size_MHz": 1.99, "highest_NQR_line_MHz": 1.01}, "La": {"Vzz_1e21_V_per_m2": -8.9, "asymmetry": 0.87, "isotope": "139La", "quadrupole_coupling_size_MHz": 44.3, "highest_NQR_line_MHz": 8.72}, "Pu": {"Vzz_1e21_V_per_m2": null}, "O1": {"Vzz_1e21_V_per_m2": 4.94, "asymmetry": 0.08, "isotope": "17O", "quadrupole_coupling_size_MHz": 3.06, "highest_NQR_line_MHz": 0.917}, "O2": {"Vzz_1e21_V_per_m2": 4.96, "asymmetry": 0.16, "isotope": "17O", "quadrupole_coupling_size_MHz": 3.07, "highest_NQR_line_MHz": 0.916}, "O3": {"Vzz_1e21_V_per_m2": 4.99, "asymmetry": 0.14, "isotope": "17O", "quadrupole_coupling_size_MHz": 3.09, "highest_NQR_line_MHz": 0.923}}}, "ground_state": {"method": "r²SCAN+U", "program": "dft", "energy_above_hull_meV_per_atom": 54, "magnetic_order": "antiferromagnetic"}, "notes_on_the_results": {"notes": ["In 10²¹ V/m², Vzz comes out as +9.2 (asymmetry 0.38) at Pu. That isn't given as a value, since the f shell may be partly filled, and this calculation can't be relied on for which of its orbitals are filled.", "Where the asymmetry is near 1, Vzz's sign and axis say little.", "The remaining notes are on the crystal's structure and ground state.", "The ground state's moments on plutonium are the spins alone, without the orbital moments that spin–orbit coupling brings. The real moments on plutonium, and their order, may be quite different, or they may vanish.", "The electrons with a U may settle in several states, and this is the lowest that a search found in this cell.", "The ground state's band edges weren't searched for again with spin–orbit coupling, so its gap with that may be too wide."]}, "run_times": {"this_property": ["r²SCAN+U single point with electric field gradients (40 atoms, 80 k-points, spin-polarised): 48 s on 16 vCPUs (AMD EPYC)."]}}